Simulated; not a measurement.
{"series": "Loss of a proton from Pb(II) with 1 × malonate, at a net charge of q", "what_changes": "the net charge q, by protons", "about": "These values are gathered from the members' own records, and the series may have further members that aren't given here. A pair of members is compared in the methods that have both. The methods disagree on it if two put it in opposite orders, each by more than any stated margin, and it's otherwise too close to tell if one is within that margin. Signs are counted likewise. A percentage is null where the mean size is within the margin. Agreement between methods doesn't show that they're right.", "quantities": [{"quantity": "pKa, with 12 outer waters", "methods_and_checks": ["Single points in def2-TZVPD and SMD water, with any CCSD(T) in a local approximation (DLPNO) and near its basis limit, on B3LYP-D4's structures and vibrations of the lowest forms that a learned potential proposed, at 25 °C. Any CCSD(T) has ωB97M-V's outer waters. All methods share their arrangements, which scatter by about 6 kJ/mol a solute, so small differences between members may be chance. Against 183 pKa values of complexes and oxoacids that were measured, or follow from measured constants, ωB97M-V's values with 12 outer waters were 1.6 powers of ten off on average (26% of their mean size), with a mean error of −0.3. The other methods' average misses were: PBE0-D3(BJ) 2.2, r²SCAN-D4 2.6, CCSD(T) 2.1 (on 81). Between like-charged cases that differ only in the ion or the ligand, the 1548 changes were off by 55% of their measured mean size, and 90% of the 1221 of a power of ten or more had the right sign. Within one oxidation state, the 563 changes were off by 80% of their measured mean size, and 85% of the 362 of a power of ten or more had the right sign. The check of ωB97M-V, whose marks were 2 powers of ten, 50% and 85%, was missed. "], "members": [{"member": "q = +1", "note": "[Pb(C₃H₃O₄)(H₂O)₃]⁺ ⇌ [Pb(C₃H₂O₄)(H₂O)₃] + H⁺.", "ωB97M-V": 0.7, "PBE0-D3(BJ)": -1.9, "r²SCAN-D4": -1.4}, {"member": "q = 0", "note": "[Pb(C₃H₂O₄)(H₂O)₃] + 2 H₂O ⇌ [Pb(C₃H₂O₄)(OH)(H₂O)₄]⁻ + H⁺.", "ωB97M-V": 9.8, "PBE0-D3(BJ)": 10.2, "r²SCAN-D4": 7.8}], "agreement": {"margin": 0.5, "all methods": {"on_each_member's_sign": {"agree": 1, "disagree": 1}, "on_each_pair's_order": {"agree": 1, "disagree": 0}}, "PBE0-D3(BJ) against ωB97M-V": {"on_each_member's_sign": {"agree": 1, "disagree": 1}, "on_each_pair's_order": {"agree": 1, "disagree": 0}, "mean_difference": -1.1, "mean_absolute_difference_as_percent_of_the_mean_size": 28.6, "mean_absolute_difference_in_changes_between_members_as_percent_of_their_mean_size": 33.0}, "r²SCAN-D4 against ωB97M-V": {"on_each_member's_sign": {"agree": 1, "disagree": 1}, "on_each_pair's_order": {"agree": 1, "disagree": 0}, "mean_difference": -2.05, "mean_absolute_difference_as_percent_of_the_mean_size": 39.0, "mean_absolute_difference_in_changes_between_members_as_percent_of_their_mean_size": 1.1}}}, {"quantity": "pKa, with no outer waters", "methods_and_checks": ["Single points in def2-TZVPD and SMD water, with any CCSD(T) in a local approximation (DLPNO) and near its basis limit, on B3LYP-D4's structures and vibrations of the lowest forms that a learned potential proposed, at 25 °C. Each species' form was chosen by ωB97M-V, allowing for outer waters, and so needn't be its lowest without them, or in another method. Against 184 pKa values of complexes and oxoacids that were measured, or follow from measured constants, ωB97M-V's values with no outer waters were 3.7 powers of ten off on average (61% of their mean size), with a mean error of −1.6. The other methods' average misses were: PBE0-D3(BJ) 3.7, r²SCAN-D4 3.6, LC-ωPBE-D3(BJ) 3.8, CCSD(T) 4.3 (on 98). Between like-charged cases that differ only in the ion or the ligand, the 1583 changes were off by 91% of their measured mean size, and 87% of the 1256 of a power of ten or more had the right sign. Within one oxidation state, the 564 changes were off by 118% of their measured mean size, and 85% of the 363 of a power of ten or more had the right sign. The check of ωB97M-V, whose marks were 2 powers of ten, 50% and 85%, was missed. "], "members": [{"member": "q = +1", "note": "[Pb(C₃H₃O₄)(H₂O)₃]⁺ ⇌ [Pb(C₃H₂O₄)(H₂O)₃] + H⁺.", "ωB97M-V": 3.0, "PBE0-D3(BJ)": 4.5, "r²SCAN-D4": 3.4, "LC-ωPBE-D3(BJ)": 5.4, "CCSD(T)": 5.9}, {"member": "q = 0", "note": "[Pb(C₃H₂O₄)(H₂O)₃] ⇌ [Pb(C₃H₂O₄)(OH)(H₂O)₂]⁻ + H⁺.", "ωB97M-V": 10.2, "PBE0-D3(BJ)": 13.0, "r²SCAN-D4": 11.2, "LC-ωPBE-D3(BJ)": 13.0, "CCSD(T)": 11.4}], "agreement": {"margin": 0.5, "all methods": {"on_each_member's_sign": {"agree": 2, "disagree": 0}, "on_each_pair's_order": {"agree": 1, "disagree": 0}}, "PBE0-D3(BJ) against ωB97M-V": {"on_each_member's_sign": {"agree": 2, "disagree": 0}, "on_each_pair's_order": {"agree": 1, "disagree": 0}, "mean_difference": 2.15, "mean_absolute_difference_as_percent_of_the_mean_size": 32.6, "mean_absolute_difference_in_changes_between_members_as_percent_of_their_mean_size": 18.1}, "r²SCAN-D4 against ωB97M-V": {"on_each_member's_sign": {"agree": 2, "disagree": 0}, "on_each_pair's_order": {"agree": 1, "disagree": 0}, "mean_difference": 0.7, "mean_absolute_difference_as_percent_of_the_mean_size": 10.6, "mean_absolute_difference_in_changes_between_members_as_percent_of_their_mean_size": 8.3}, "LC-ωPBE-D3(BJ) against ωB97M-V": {"on_each_member's_sign": {"agree": 2, "disagree": 0}, "on_each_pair's_order": {"agree": 1, "disagree": 0}, "mean_difference": 2.6, "mean_absolute_difference_as_percent_of_the_mean_size": 39.4, "mean_absolute_difference_in_changes_between_members_as_percent_of_their_mean_size": 5.6}, "CCSD(T) against ωB97M-V": {"on_each_member's_sign": {"agree": 2, "disagree": 0}, "on_each_pair's_order": {"agree": 1, "disagree": 0}, "mean_difference": 2.05, "mean_absolute_difference_as_percent_of_the_mean_size": 31.1, "mean_absolute_difference_in_changes_between_members_as_percent_of_their_mean_size": 23.6}}}]}